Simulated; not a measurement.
{"formula": "AgAlO2", "space_group": "Pna2_1", "property": "point defect", "of": {"defect": "Ag vacancy"}, "method": {"name": "HSE06 supercell at one k-point, with the atoms held where r²SCAN left them after a search in PBEsol, and corrected for its size", "program": "VASP 6.6.1, with our DFT code for the band gap and the permittivities, and pydefect 0.10.1 for the correction", "known_error": "This sort of defect wasn't checked systematically, but donors' levels deeper than 0.1 eV were 0.3 eV from measured ones on average, and anion vacancies' 0.5 eV; it binds localised holes less deeply than our study in r²SCAN, by up to 2 eV in the widest gaps."}, "notes": ["Charges from +1 to −1 were calculated, in a supercell of 64 atoms whose images lie 10.3 Å apart. There, at one mean-value k-point, away from Γ, VASP relaxed six defect structures with PBEsol, and then, with r²SCAN, the best at each charge that the defect held. A relaxation stops, often at its first step in the second functional, once it is predicted to gain under 4 meV more in the first or 8 meV in the second, and that gain is counted. One that runs out of steps may have up to 50 meV left. The size correction (after Kumagai and Oba) uses a static permittivity of 7.6 to 9.8 by axis.", "The remaining notes are on the crystal's structure and ground state.", "A real form can lie above another if it is made at high pressure or temperature. DFT can also misrank two forms, as r²SCAN puts rutile above anatase, and hcp Co above bcc.", "r²SCAN puts Cu's and Ag's filled d levels too high, so such a compound's gap is typically 0.8 to 1.5 eV too narrow, and can close."], "caution": "Some of these results are doubtful; see the notes after them.", "structure": {"cell": {"a": 5.395, "b": 6.97, "c": 5.417}, "sites": [["Ag", "4a", 0.053, 0.135, 0], ["Al", "4a", 0.0643, 0.6245, -0.0002], ["O", "4a", 0.0313, 0.5682, 0.3145], ["O", "4a", 0.1217, 0.1735, 0.4355]], "relaxed_in": "r²SCAN", "starting_structure": "a measured one from the Crystallography Open Database"}, "values": {"host_band_gap_eV": 2.39, "stable_charges": [0, -1], "further_charges_may_be_stable": true, "transition_levels": [{"charges": "0/-1", "above_valence_band_eV": null, "below_conduction_band_eV": null}]}, "ground_state": {"method": "r²SCAN", "program": "our DFT code", "energy_above_hull_meV_per_atom": 83, "magnetic_order": "none"}, "notes_on_the_results": {"notes": ["VASP then ran HSE06 on two of the defect's structures and on the perfect cell, with the atoms held. Those are the states that were stable in r²SCAN or might become so, and the hybrid hasn't tested any other charge. The valence-band top is the perfect cell's highest level, moved by r²SCAN's step from its k-point to the true top, and the gap of 2.4 eV is HSE06's by our DFT code.", "As the Fermi level rises through the gap, the defect's charge goes from 0 to −1. (0/−1) isn't settled: at a charge of 0, the study in r²SCAN, with self-interaction taken out, traps its hole, and the hybrid binds it less than that study does, and by under 0.6 eV if at all, on a structure from that study. It isn't known whether the defect can turn positive.", "Counting from the valence-band top, the study from r²SCAN's energies, in the same gap, has (0/−1) at 1.20 eV. That study's energy at a charge of 0 isn't plain r²SCAN's, whose self-interaction tends to spread a carrier. The trapped hole's energy is taken from its orbital, as calculated in the same structure without that carrier.", "At a charge of −1, its 4 nearest O (at first 2.34 to 2.50 Å away) move about 0.1 Å outwards.", "With self-interaction taken out, the study in r²SCAN traps a hole 1.20 eV from the valence-band top, at a charge of 0. Methods can differ by half an eV or more on such a carrier, even on one structure.", "These further numbers aren't settled. A state at a charge of 0 isn't counted, since a carrier is bound less than in r²SCAN with its self-interaction taken out. If it is counted, then by HSE06's own states, at 0 and −1, (0/−1) lies 0.51 eV above the valence-band top.", "No starting structure put a second hole into the first one's distortion, so a state with two may lie lower than any here, which would deepen its level or add one.", "The remaining notes are on the crystal's structure and ground state.", "The crystal lies 83 meV per atom above another structure of this formula, a measured one (COD 1509232) in space group P6_3/mmc."]}, "run_times": {"this_property": ["Our DFT code, r²SCAN single point (16 atoms, 54 k-points): 9 s on 4 vCPUs (AMD EPYC).", "Our DFT code, HSE06 single point (16 atoms, 90 k-points): 58 s on 16 vCPUs (AMD EPYC).", "Our DFT code, r²SCAN single point with band energies (16 atoms, 108 k-points, bands at 4 k-points): 19 s on 4 vCPUs (AMD EPYC).", "Our DFT code, r²SCAN DFPT Γ-point phonons, permittivity and Born charges with their ground state (16 atoms, 96 k-points, further k-points of its own for the field's response): 84 s on 16 vCPUs (AMD EPYC).", "pydefect, finite-size charge corrections, 14 runs: 2 to 3 s each on 4 vCPUs (AMD EPYC), summing to 36 s.", "Its runs, timed or not, include those on the perfect crystal, and the semilocal search for the defect's structures."]}}